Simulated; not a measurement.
{"formula": "GaMo4Te4Se4", "space_group": "F-43m", "property": "vacancy", "of": {"defect": "Ga vacancy", "charge": 0}, "method": {"name": "r²SCAN supercell, relaxed in a fixed cell", "program": "dft", "known_error": "In 25 pure metals the vacancy's energy was 0.3 eV from the measured one on average and up to 1.1 eV off, and five vacancies other than O's in compounds with a gap were 0.2 to 1.1 eV too low; no alloy or metallic compound was checked, and of magnetic compounds only two oxides, whose O vacancies were 0.3 and 0.9 eV too high."}, "notes": ["It is in a ferromagnetic supercell of 65 atoms that repeats every 10.8 Å.", "In the compound the chemical potential of Ga is at most its element's, and wherever it is lower, the vacancy costs less by as much.", "Only the neutral defect was calculated, though in a crystal with a gap a charged one may cost less.", "The values leave out spin–orbit coupling.", "The remaining notes are on the crystal's structure and ground state.", "r²SCAN can choose the wrong magnetic order, or give one to a crystal that really has none."], "caution": "The crystal's structure or ground state is in some doubt; see the notes after the results.", "values": {"formation_energy_with_its_atom_put_in_its_element_eV": 1.57, "the_same_with_no_atom_moved_eV": 2.05, "element_as": "α-Ga (space group Cmce)", "change_of_net_moment_muB": -3.0}, "structure": {"cell": {"a": 10.74}, "sites": [["Ga", "4a", 0, 0, 0], ["Mo", "16e", 0.405, 0.405, 0.405], ["Te", "16e", 0.1372, 0.1372, 0.1372], ["Se", "16e", 0.6304, 0.6304, 0.6304]], "relaxed_in": "r²SCAN", "starting_structure": "a calculated one from the Materials Project"}, "ground_state": {"method": "r²SCAN", "program": "dft", "energy_above_hull_meV_per_atom": 0, "magnetic_order": "ferromagnetic", "kind_of_order_is_decided_in_this_method": false}, "notes_on_the_results": {"notes": ["Relaxing moves the nearest atoms: 4 Te by 0.10 Å inwards on average.", "The crystal's gap in r²SCAN is 0.34 eV, and the vacancy leaves no level deep in it, and no free electrons or holes.", "The vacancy is set against the supercell relaxed without it, which lies 0.08 eV under the undistorted crystal. A learned potential (PET-OMat) gave DFT its first guess, and found no other low minimum by pushing the atoms around this vacancy. Five further starting structures for DFT had a new bond between two of the vacancy's anions, or one anion moved into the empty site. Those gave no clearly lower form. Also relaxed: the same site from a starting structure with an anion in the empty site, 1.12 eV higher (its largest move is Te's 1.80 Å, its shortest new contact is Te–Te at 2.90 Å and its highest filled level lies about 0.1 eV above the valence band); the same site from a starting structure with an anion in the empty site, 1.18 eV higher (its largest move is Te's 1.82 Å, its shortest new contact is Te–Te at 2.90 Å and its highest filled level lies about 0.1 eV above the valence band).", "The remaining notes are on the crystal's structure and ground state.", "The magnetic order is undecided, since the lowest states are too close to rank with confidence.", "A distortion to a lower symmetry strains the crystal by up to 0.9% and shifts atoms by up to 0.05 Å, which is averaged out in the structure that is given.", "In r²SCAN, a gap as narrow as this crystal's is often half the real one, or less."]}, "run_times": {"this_property": ["The learned potential PET-OMat, relaxations of a supercell with a vacancy (64 atoms, 1 defect position): 34 s on 16 vCPUs (AMD EPYC).", "r²SCAN relaxation in a fixed cell, 7 runs (12 k-points, spin-polarised): from 5.4 min (64 atoms, 13 steps) to 10 min (64 atoms, 15 steps) on 16 vCPUs (AMD EPYC), summing to 47 min.", "r²SCAN single point, 6 runs (spin-polarised): from 31 s (13 atoms, 180 k-points) to 2.9 min (64 atoms, 36 k-points) on 16 vCPUs (AMD EPYC), summing to 11 min.", "r²SCAN single point (13 atoms, 60 k-points, spin-polarised): 40 s on 4 vCPUs (AMD EPYC).", "Together these used 16 vCPU-hours.", "Its runs, timed or not, include those on the perfect crystal, but not any shared ones behind its element's energy."]}}